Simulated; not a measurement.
{"formula": "Cu2CdSiTe2S2", "space_group": "Fmm2", "property": "point defect", "of": {"defect": "Mg on Cu's site"}, "method": {"name": "r²SCAN supercell at one k-point, searched from several starting structures in PBEsol, corrected for its size, and set against HSE06's band edges", "program": "VASP 6.6.1, with our DFT code for the band edges and the permittivity, and pydefect 0.10.1 for the correction"}, "notes": ["Charges from +1 to −1 were calculated, in a supercell of 48 atoms whose images lie 10.7 Å apart. There, at one mean-value k-point, away from Γ, VASP relaxed eleven defect structures with PBEsol, and then, with r²SCAN, the best at each charge that the defect held. A relaxation stops, often at its first step in the second functional, once it is predicted to gain under 4 meV more in the first or 8 meV in the second, and that gain is counted. One that runs out of steps may have up to 50 meV left. The size correction (after Kumagai and Oba) uses a static permittivity of 10.9 to 12.3 by axis.", "Only the nearest neighbours are listed, so longer bonds may be left out.", "The remaining notes are on the crystal's structure and ground state.", "r²SCAN puts Cu's and Ag's filled d levels too high, so such a compound's gap is typically 0.6 to 1.1 eV too narrow, and can close."], "caution": "Some of these results are doubtful; see the notes after them.", "structure": {"cell": {"a": 8.194, "b": 8.265, "c": 11.006}, "sites": [["Cu", "8b", 0.25, 0.25, 0], ["Cd", "4a", 0, 0, 0.2079], ["Si", "4a", 0, 0, 0.7114], ["Te", "8c", 0, 0.231, 0.859], ["S", "8d", 0.2143, 0, 0.5947]], "relaxed_in": "r²SCAN", "starting_structure": "a calculated one from the Open Quantum Materials Database"}, "values": {"host_band_gap_eV": 1.17, "stable_charges": [1, 0], "transition_levels": [{"charges": "+1/0", "above_valence_band_eV": 1.15, "below_conduction_band_eV": 0.02, "kind": "shallow donor"}], "formation_energy_with_fermi_level_at_valence_band_top_eV": {"+1": 0.48, "0": 1.63, "-1": 3.06}, "formation_energy_with_fermi_level_in_mid_gap_eV": 1.07, "growth_for_these_energies": {"favours_the_defect": "most", "chemical_potentials_from_elements_at_0_K_eV": {"Mg": -2.51, "Cu": -0.03}, "in_equilibrium_with": ["the phases into which the crystal would decompose, in its place", "solid Cu₄Si from our own calculations", "solid SiS₂ from the Materials Project", "solid Cu₅Si₂S₇ (structure by analogy)", "solid Mg₂SiS₄ from the Materials Project"]}}, "ground_state": {"method": "r²SCAN", "program": "our DFT code", "energy_above_hull_meV_per_atom": 77, "magnetic_order": "none"}, "notes_on_the_results": {"notes": ["Aligned by the mean electrostatic potential, HSE06's valence-band top lies 0.47 eV below r²SCAN's, and its conduction-band bottom 0.06 eV above r²SCAN's, whose gap is 0.64 eV with the supercell's settings. These values leave out spin–orbit coupling, which narrows the ground state's gap by 0.02 eV. Unless it is said below, a deep level stays put while those edges move, so its depth changes by that edge's shift.", "The level (+1/0) is shallow: no deeper state of its electron was found by a search that began in PBEsol, and a hydrogen-like model with a calculated band mass of 0.21 free-electron masses binds it by roughly 0.021 eV. No negative state was found to be stable in the gap (though the crossing (+1/−1) lies only 0.12 eV inside the conduction band).", "At a charge of +1, it has 2 S at 2.47 Å and 2 Te at 2.74 Å, where Cu had 2 S at 2.33 Å and 2 Te at 2.57 Å.", "At a charge of −1 it or the atoms near it can rearrange, but the best such structure that was found misses being stable by 0.26 eV where it comes nearest: it has 2 S at 2.51 Å, 1 Cu at 2.79 Å, 2 Te at 2.80 to 2.98 Å and 1 Cd at 2.95 Å, where Cu had 2 S at 2.33 Å and 2 Te at 2.57 Å, and lies 0.5 Å off the site, and one Cu atom has moved 1.0 Å towards the defect's site.", "These energies put the crystal 77 meV per atom above its competing phases of other formulas, so it is taken as level with them, which narrows the chemical potentials' range or fixes them.", "At a charge of −1 the extra electrons spread widely from each of the search's usual starting structures that settled in PBEsol, whose conduction band lies too low. So four distorted starting structures were relaxed again at a k-point where that band lies 0.49 eV higher. The lowest structure that kept those electrons localised was relaxed in r²SCAN at the usual k-point, and kept them there too.", "No growth is in equilibrium with so unstable a crystal. Its own atoms' chemical potentials are on average 0.08 eV higher than those that are used, and one element's may be many times that, which would shift the formation energies, but not the levels."], "on_the_method": {"known_error": "Twenty donors' levels were 0.15 eV from measured ones on average, but the seven deeper than 0.1 eV were 0.4 off and the worst 1.4; formation energies were 0.5 eV off for Schottky and Frenkel pairs, nearly all in halides, and a like calculation of neutral oxygen vacancies was 0.8 eV off."}}, "run_times": {"this_property": ["Our DFT code, r²SCAN single point (8 atoms, 4×4×4 k-mesh): 12 s on 4 vCPUs (AMD EPYC).", "Our DFT code, HSE06 single point with band energies (8 atoms, 75 k-points, bands at 1 k-point): 56 s on 16 vCPUs (AMD EPYC).", "Our DFT code, r²SCAN single point with band energies (8 atoms, 5×5×5 k-mesh, bands at 4 k-points): 17 s on 4 vCPUs (AMD EPYC).", "Our DFT code, r²SCAN DFPT Γ-point phonons, permittivity and Born charges with their ground state (8 atoms, 200 k-points, further k-points of its own for the field's response): 84 s on 16 vCPUs (AMD EPYC).", "pydefect, finite-size charge corrections, 11 runs: 2 s each on 4 vCPUs (AMD EPYC), summing to 22 s.", "Its runs, timed or not, include those on the perfect crystal, and any on an element, but not those behind its hull of competing phases."]}}